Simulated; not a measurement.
{"formula": "LaAgOSe", "space_group": "P4/nmm", "property": "infrared spectrum", "method": {"name": "r²SCAN, from the harmonic vibrations at Γ and the Born charges", "program": "dft", "known_error": "In our tests of r²SCAN on 200 measured infrared and Raman lines of 41 crystals, half of the frequencies were within 1.6% and nine in ten within 7%, soft ones worst, but no intensity was compared with a measurement."}, "notes": ["By symmetry, the optical modes are 2A1g + 2B1g + 4Eg, seen in Raman spectra alone; and 3A2u + 3Eu, seen in infrared spectra alone.", "Only a few kinds of bond are examined in naming a mode's motion, so it may also stretch others.", "The lines are at their harmonic, transverse frequencies. Stability away from Γ wasn't calculated. Intensities are areas, averaged over directions and for a mole of the formula as it's written. A relative one has the largest as 100, and is null where symmetry forbids the line. Brackets give the direction of the field that is absorbed. Only the main shares of the kinetic energy are given.", "The remaining notes are on the crystal's structure and ground state.", "r²SCAN puts Cu's and Ag's filled d levels too high, so such a compound's gap is typically 0.6 to 1.1 eV too narrow, and can close."], "structure": {"origin_choice": 2, "cell": {"a": 4.129, "c": 9.422}, "sites": [["Ag", "2a", 0.75, 0.25, 0], ["La", "2c", 0.25, 0.25, 0.3718], ["O", "2b", 0.75, 0.25, 0.5], ["Se", "2c", 0.25, 0.25, 0.8036]], "relaxed_in": "r²SCAN", "starting_structure": "a calculated one, made by putting other elements into a structure from the Materials Project or the Crystallography Open Database and relaxing it with the learned potential PET-OMat"}, "values": {"infrared_active_lines": 6, "strongest_line_cm-1": 288, "its_intensity_km_per_mol": 1449, "total_intensity_km_per_mol": 2732, "highest_polar_longitudinal_frequency_cm-1": 524, "lines": [{"frequency_cm-1": 41, "symmetry": "Eu (⊥ c)", "relative_intensity": 0, "raman_active": false, "kinetic_energy": "Ag 64%, La 31%"}, {"frequency_cm-1": 64, "symmetry": "B1g", "relative_intensity": null, "raman_active": true, "kinetic_energy": "Ag 100%"}, {"frequency_cm-1": 82, "symmetry": "A2u (∥ c)", "relative_intensity": 1, "raman_active": false, "kinetic_energy": "La 50%, Ag 37%"}, {"frequency_cm-1": 85, "symmetry": "Eg", "relative_intensity": null, "raman_active": true, "kinetic_energy": "Se 50%, Ag 44%"}, {"frequency_cm-1": 90, "symmetry": "Eu (⊥ c)", "relative_intensity": 20, "raman_active": false, "kinetic_energy": "Se 75%, La 20%"}, {"frequency_cm-1": 118, "symmetry": "Eg", "relative_intensity": null, "raman_active": true, "kinetic_energy": "La 77%, Ag 21%"}, {"frequency_cm-1": 132, "symmetry": "Eg", "relative_intensity": null, "raman_active": true, "kinetic_energy": "Se 48%, Ag 35%, La 17%"}, {"frequency_cm-1": 139, "symmetry": "A2u (∥ c)", "relative_intensity": 10, "raman_active": false, "kinetic_energy": "Se 65%, Ag 31%"}, {"frequency_cm-1": 157, "symmetry": "A1g", "relative_intensity": null, "raman_active": true, "kinetic_energy": "Se 80%, La 20%"}, {"frequency_cm-1": 191, "symmetry": "A1g", "relative_intensity": null, "raman_active": true, "kinetic_energy": "La 80%, Se 20%"}, {"frequency_cm-1": 288, "symmetry": "Eu (⊥ c)", "relative_intensity": 100, "raman_active": false, "kinetic_energy": "O 91%", "motion": "stretches La–O"}, {"frequency_cm-1": 301, "symmetry": "B1g", "relative_intensity": null, "raman_active": true, "kinetic_energy": "O 100%", "motion": "stretches La–O"}, {"frequency_cm-1": 414, "symmetry": "Eg", "relative_intensity": null, "raman_active": true, "kinetic_energy": "O 100%", "motion": "stretches La–O"}, {"frequency_cm-1": 436, "symmetry": "A2u (∥ c)", "relative_intensity": 56, "raman_active": false, "kinetic_energy": "O 91%", "motion": "stretches La–O"}]}, "ground_state": {"method": "r²SCAN", "program": "dft", "energy_above_hull_meV_per_atom": 0, "magnetic_order": "none"}, "notes_on_the_results": {"notes": ["The Born charges, as means over directions and each element's atoms, are 1.06 for Ag, 4.68 for La, −3.32 for O and −2.43 for Se."]}, "run_times": {"this_property": ["r²SCAN DFPT Γ-point phonons, permittivity and Born charges with their ground state (8 atoms, 100 k-points, further k-points of its own for the field's response): 35 s on 16 vCPUs (AMD EPYC)."]}}